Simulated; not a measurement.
{"formula": "(N2H5)(N5)", "space_group": "P2_1/c", "property": "electric field gradients and quadrupole couplings", "method": {"name": "r²SCAN+rVV10", "program": "dft", "known_error": "In our tests on 74 crystals, 83 quadrupole couplings of various elements lay typically 10% from the measured ones, and within 25% four times in five, though small ones can be far off."}, "notes": ["The gradients are for atoms at rest. Vzz is the tensor's principal value of largest size. A coupling is the size of eQVzz/h, for the isotope's tabulated quadrupole moment Q (Stone, IAEA, INDC(NDS)-0833, 2021). A site's number counts its element's sites in the structure's order.", "Our tests had no ²H, and no ¹⁴N in a molecule. Where water or a CH₃, NH₃ or NH₄ group turns, a measured coupling is an average, and can be far smaller.", "The remaining notes are on the crystal's structure and ground state.", "In a crystal of molecules, the gap in r²SCAN+rVV10 was typically 35 to 45% narrower than by G₀W₀ in our tests."], "caution": "Some of these results are doubtful; see the notes after them.", "structure": {"cell": {"a": 6.45, "b": 11.869, "c": 5.315, "beta": 97.6}, "sites": [["N", "4e", 0.0295, 0.1598, 0.059], ["N", "4e", 0.0512, 0.1086, 0.8441], ["N", "4e", 0.1996, 0.1407, 0.2193], ["N", "4e", 0.2343, 0.0583, 0.8709], ["N", "4e", 0.2759, 0.6471, 0.0744], ["N", "4e", 0.3264, 0.0777, 0.1032], ["N", "4e", 0.409, 0.6571, 0.878], ["H", "4e", 0.1242, 0.6506, -0.0152], ["H", "4e", 0.3075, 0.7166, 0.1943], ["H", "4e", 0.2961, 0.5732, 0.1796], ["H", "4e", 0.3946, 0.5839, 0.7757], ["H", "4e", 0.4404, 0.1604, 0.5333]], "relaxed_in": "r²SCAN+rVV10", "starting_structure": "a measured one from the Crystallography Open Database"}, "values": {"sites": {"N1": {"Vzz_1e21_V_per_m2": -8.97, "asymmetry": 0.4, "Vzz_axis": "at 54° to its shortest bond (to N)", "isotope": "14N", "quadrupole_coupling_size_MHz": 4.43, "highest_NQR_line_MHz": 3.77}, "N2": {"Vzz_1e21_V_per_m2": -8.63, "asymmetry": 0.44, "Vzz_axis": "at 54° to its shortest bond (to N)", "isotope": "14N", "quadrupole_coupling_size_MHz": 4.27, "highest_NQR_line_MHz": 3.67}, "N3": {"Vzz_1e21_V_per_m2": -8.82, "asymmetry": 0.4, "Vzz_axis": "at 54° to its shortest bond (to N)", "isotope": "14N", "quadrupole_coupling_size_MHz": 4.36, "highest_NQR_line_MHz": 3.7}, "N4": {"Vzz_1e21_V_per_m2": -8.41, "asymmetry": 0.46, "Vzz_axis": "at 54° to its shortest bond (to N)", "isotope": "14N", "quadrupole_coupling_size_MHz": 4.15, "highest_NQR_line_MHz": 3.6}, "N5": {"Vzz_1e21_V_per_m2": 6.38, "asymmetry": 0.07, "Vzz_axis": "towards a neighbouring N", "isotope": "14N", "quadrupole_coupling_size_MHz": 3.15, "highest_NQR_line_MHz": 2.42}, "N6": {"Vzz_1e21_V_per_m2": -8.66, "asymmetry": 0.44, "Vzz_axis": "at 54° to its shortest bond (to N)", "isotope": "14N", "quadrupole_coupling_size_MHz": 4.28, "highest_NQR_line_MHz": 3.68}, "N7": {"Vzz_1e21_V_per_m2": -11.0, "asymmetry": 0.99, "isotope": "14N", "quadrupole_coupling_size_MHz": 5.44, "highest_NQR_line_MHz": 5.43}, "H1": {"Vzz_1e21_V_per_m2": 2.78, "asymmetry": 0.09, "isotope": "2H", "quadrupole_coupling_size_MHz": 0.192, "highest_NQR_line_MHz": 0.149}, "H2": {"Vzz_1e21_V_per_m2": 2.23, "asymmetry": 0.08, "isotope": "2H", "quadrupole_coupling_size_MHz": 0.154, "highest_NQR_line_MHz": 0.119}, "H3": {"Vzz_1e21_V_per_m2": 2.51, "asymmetry": 0.08, "isotope": "2H", "quadrupole_coupling_size_MHz": 0.173, "highest_NQR_line_MHz": 0.133}, "H4": {"Vzz_1e21_V_per_m2": 3.2, "asymmetry": 0.16, "isotope": "2H", "quadrupole_coupling_size_MHz": 0.221, "highest_NQR_line_MHz": 0.175}, "H5": {"Vzz_1e21_V_per_m2": 3.15, "asymmetry": 0.17, "isotope": "2H", "quadrupole_coupling_size_MHz": 0.217, "highest_NQR_line_MHz": 0.172}}}, "ground_state": {"method": "r²SCAN+rVV10", "program": "dft", "energy_above_hull_meV_per_atom": 283, "magnetic_order": "none"}, "notes_on_the_results": {"notes": ["By Löwdin's projections, N1's p orbital along the axis of Vzz holds 1.49 electrons, and the two across it 1.07 each on average; N3's p orbital along the axis of Vzz holds 1.49 electrons, and the two across it 1.07 each on average; N7's p orbital along the axis of Vzz holds 1.73 electrons, and the two across it 1.17 each on average. These counts move charge from anions to cations, so they compare only between sites with like neighbours, and to about 0.03 electron. In our tests such counts followed large changes of a gradient, but not always those of about 10%.", "Where the asymmetry is near 1, Vzz's sign and axis say little."]}, "run_times": {"this_property": ["r²SCAN+rVV10 single point with electric field gradients (48 atoms, 120 k-points): 11 s on 16 vCPUs (AMD EPYC).", "r²SCAN+rVV10 single point (48 atoms, 120 k-points): 30 s on 16 vCPUs (Intel Xeon).", "Together these used 11 vCPU-minutes."]}}